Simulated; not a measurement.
{"formula": "K3LuGe2O7", "space_group": "P6_3/mmc", "property": "electric field gradients and quadrupole couplings", "method": {"name": "r²SCAN", "program": "dft", "known_error": "In our tests on 74 crystals, 83 quadrupole couplings of various elements lay typically 10% from the measured ones, and within 25% four times in five, though small ones can be far off."}, "notes": ["The gradients are for atoms at rest. Vzz is the tensor's principal value of largest size. A coupling is the size of eQVzz/h, for the isotope's tabulated quadrupole moment Q (Stone, IAEA, INDC(NDS)-0833, 2021). A site's number counts its element's sites in the structure's order.", "Spin–orbit coupling is left out, which can move the gradients at and beside Lu. In our tests it moved some heavy elements' by next to nothing, and Bi's in Bi₂Se₃ by over half.", "The remaining notes are on the crystal's structure and ground state.", "The gap in r²SCAN is typically 20 to 30% too narrow, by our tests."], "values": {"sites": {"K1": {"Vzz_1e21_V_per_m2": -3.89, "asymmetry": 0.0, "Vzz_axis": "along c", "isotope": "39K", "quadrupole_coupling_size_MHz": 5.67, "highest_NQR_line_MHz": 2.84}, "K2": {"Vzz_1e21_V_per_m2": 3.75, "asymmetry": 0.0, "Vzz_axis": "along c (towards a neighbouring Ge)", "isotope": "39K", "quadrupole_coupling_size_MHz": 5.46, "highest_NQR_line_MHz": 2.73}, "Lu": {"Vzz_1e21_V_per_m2": -4.47, "asymmetry": 0.0, "isotope": "175Lu", "quadrupole_coupling_size_MHz": 377, "highest_NQR_line_MHz": 80.8}, "Ge": {"Vzz_1e21_V_per_m2": 7.24, "asymmetry": 0.0, "isotope": "73Ge", "quadrupole_coupling_size_MHz": 34.3, "highest_NQR_line_MHz": 5.72}, "O1": {"Vzz_1e21_V_per_m2": 13.0, "asymmetry": 0.0, "isotope": "17O", "quadrupole_coupling_size_MHz": 8.08, "highest_NQR_line_MHz": 2.42}, "O2": {"Vzz_1e21_V_per_m2": 8.63, "asymmetry": 0.05, "isotope": "17O", "quadrupole_coupling_size_MHz": 5.34, "highest_NQR_line_MHz": 1.6}}}, "structure": {"cell": {"a": 5.875, "c": 14.593}, "sites": [["K", "2b", 0, 0, 0.25], ["K", "4f", "1/3", "2/3", 0.5857], ["Lu", "2a", 0, 0, 0], ["Ge", "4f", "1/3", "2/3", 0.1289], ["O", "2c", "1/3", "2/3", 0.25], ["O", "12k", 0.1709, 0.3418, 0.0923]], "relaxed_in": "r²SCAN", "starting_structure": "a guess, made by putting other elements into another crystal's structure, and relaxing or resizing it with learned potentials"}, "ground_state": {"method": "r²SCAN", "program": "dft", "energy_above_hull_meV_per_atom": 0, "magnetic_order": "none"}, "run_times": {"this_property": ["r²SCAN single point with electric field gradients (26 atoms, 147 k-points): 44 s on 4 vCPUs (Intel Xeon)."]}}